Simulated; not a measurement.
{"formula": "BaIn2O4", "space_group": "P2_1/c", "property": "relaxed structure and ground state", "method": {"name": "revPBE+D3", "program": "dft", "in_general": "The crystal is relaxed with density functional theory in a plane-wave PAW code, using revPBE+D3, with spin. That is revPBE, a GGA functional, with the D3(BJ) correction for dispersion forces. DFT starts from a learned potential's guess (PET-MAD or PET-OMat) where that lies near the starting structure, and from the starting structure too where the guess goes far. A few collinear magnetic orders are tried wherever a moment survives, and the relaxation keeps the starting symmetry unless such an order lowers it. All this is at 0 K, for perfectly ordered crystals, without zero-point energy, spin–orbit coupling or a Hubbard U."}, "structure": {"cell": {"a": 10.47, "b": 5.887, "c": 14.548, "beta": 109.82}, "sites": [["Ba", "4e", 0.0812, 0.2457, 0.4395], ["Ba", "4e", 0.2461, 0.7434, 0.3095], ["In", "4e", 0.0818, 0.2442, 0.1866], ["In", "4e", 0.2724, 0.7488, 0.5698], ["In", "4e", 0.3793, 0.246, 0.6926], ["In", "4e", 0.4443, 0.2459, 0.4455], ["O", "4e", 0.0094, 0.0264, 0.2721], ["O", "4e", 0.0909, 0.6885, 0.4463], ["O", "4e", 0.1884, 0.0459, 0.6124], ["O", "4e", 0.216, 0.5103, 0.6569], ["O", "4e", 0.2823, 0.1956, 0.8172], ["O", "4e", 0.3662, 0.5782, 0.9782], ["O", "4e", 0.4186, 0.0542, 0.0655], ["O", "4e", 0.4627, 0.5957, 0.1902]], "relaxed_in": "revPBE+D3", "starting_structure": "a calculated one from the Materials Project", "before_relaxation": {"space_group": "P2_1/c", "cell": {"a": 10.577, "b": 5.93, "c": 14.674, "beta": 109.97}, "sites": [["Ba", "4e", 0.0797, 0.2437, 0.4388], ["Ba", "4e", 0.2447, 0.7424, 0.3093], ["In", "4e", 0.0822, 0.2426, 0.1863], ["In", "4e", 0.2733, 0.7492, 0.5704], ["In", "4e", 0.3788, 0.2457, 0.6939], ["In", "4e", 0.4443, 0.2461, 0.4468], ["O", "4e", 0.0093, 0.0172, 0.2682], ["O", "4e", 0.0907, 0.6934, 0.4469], ["O", "4e", 0.1883, 0.0432, 0.6146], ["O", "4e", 0.2167, 0.5073, 0.6556], ["O", "4e", 0.2835, 0.2016, 0.8177], ["O", "4e", 0.3674, 0.5788, 0.9798], ["O", "4e", 0.4186, 0.0523, 0.0652], ["O", "4e", 0.4602, 0.5962, 0.1917]]}}, "values": {"volume_Å3_per_atom": 15.06, "density_g_per_cm3": 6.79, "formation_energy_eV_per_atom": -1.891, "band_gap_eV": 1.39, "least_direct_gap_eV": 1.39, "magnetic_order": "none"}, "notes_on_the_results": {"notes": ["Relaxed BaIn₂O₄: space group P2_1/c, 56 atoms in the primitive cell, 15.06 Å³ per atom, 6.79 g/cm³", "Neighbours: Ba1 has 11 O at 2.61 to 3.42 Å [1 more O at 3.58 Å]. Ba2 has 9 O at 2.57 to 3.40 Å [1 more O at 3.54 Å]. In1 has 6 O at 2.10 to 2.33 Å [InO₆ octahedron, uneven bonds, angles 79 to 97°]. In2 has 6 O at 2.11 to 2.36 Å [InO₆ octahedron, uneven bonds, angles 78 to 104°]. In3 and In4 have 6 O at 2.08 to 2.63 Å. O1 has 2 In at 2.10 Å (160° apart) and 4 Ba (3 at 2.63 to 2.88 and 1 at 3.34 Å). O2 has 2 In at 2.16 and 2.18 Å (161° apart) and 4 Ba at 2.61 to 3.28 Å. O3 and O4 have 3 In at 2.11 to 2.27 Å and 3 Ba (1 at 2.58 to 2.66 and 2 at 3.17 to 3.37 Å). O5 has 3 In (1 at 2.08, 1 at 2.33 and 1 at 2.38 Å) and 2 Ba at 2.61 and 3.20 Å. O6 has 3 In (2 at 2.16 and 1 at 2.19 Å) and 2 Ba at 2.57 and 3.42 Å. O7 has 4 In at 2.20 to 2.36 Å. O8 has 4 In (3 at 2.15 to 2.35 and 1 at 2.63 Å) and 1 Ba at 3.40 Å. The shortest In–In distance is 3.05 Å and Ba–In 3.45 Å.", "Formation energy: −1.891 eV per atom, from bcc Ba (space group Im-3m), fcc In (space group Fm-3m, not its usual form) and O₂ molecules.", "Magnetism: no moments survive from a start with parallel spins.", "Band gap (revPBE+D3): 1.39 eV, direct, at Γ."]}, "run_times": {"this_calculation": ["The learned potential PET-MAD, first guess at the structure, which DFT may not use (56 atoms): 16 s on 4 vCPUs (Intel Xeon).", "revPBE+D3 single point, 2 runs (56 atoms): 17 s (48 k-points) and 33 s (12 k-points, spin-polarised) on 16 vCPUs (AMD EPYC).", "revPBE+D3 relaxation (56 atoms, 12 k-points, 6 steps): 35 s on 16 vCPUs (Intel Xeon).", "revPBE+D3 single point with band energies, 2 runs (56 atoms, 12 k-points): 26 s (bands at 5 k-points) and 73 s (bands at 40 k-points) on 16 vCPUs.", "s-dftd3, D3 dispersion energies at several volumes (56 atoms): 2 s on 4 vCPUs (AMD EPYC).", "Together these used 50 vCPU-minutes."]}}